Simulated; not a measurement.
{"formula": "Mo3Si", "space_group": "Pm-3n", "property": "Bader charges", "method": {"name": "r²SCAN, with Bader's analysis of the density", "program": "our DFT code", "known_error": "In our tests on over 100 crystals, our DFT code's and VASP's mean charges of an element differed by 0.01 e in the median, and by about 0.3 e at most, in perchlorates, where our DFT code's match a calculation with all the electrons."}, "notes": ["A Bader charge is not an oxidation state: in a salt it's usually smaller, and in an alloy it also counts how the atoms share the space.", "Our own script averages the atoms' charges, and gives any maximum of the density on a bond between two like atoms of a non-metal or metalloid to those atoms.", "Electrons between the atoms, as in an electride, count as an atom's unless the density has a maximum there."], "values": {"mean_charges_e": {"Mo": 0.21, "Si": -0.62}, "mean_basin_volumes_Å3": {"Mo": 14.6, "Si": 14.6}}, "structure": {"cell": {"a": 4.885}, "sites": [["Mo", "6c", 0.25, 0, 0.5], ["Si", "2a", 0, 0, 0]], "relaxed_in": "r²SCAN", "starting_structure": "a measured one from the Crystallography Open Database"}, "ground_state": {"method": "r²SCAN", "program": "our DFT code", "energy_above_hull_meV_per_atom": 0, "magnetic_order": "none"}, "run_times": {"this_property": ["Our DFT code, r²SCAN single point with Bader charges (8 atoms, 686 k-points): 13 s on 4 vCPUs (Intel Xeon)."]}}